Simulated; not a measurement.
{"formula": "BaMg2InSn", "space_group": "P4/nmm", "property": "Mössbauer parameters", "of": {"nucleus": "119Sn"}, "method": {"name": "r²SCAN", "program": "dft", "known_error": "In our tests its isomer shifts missed 27 measured ones by 0.12 mm/s on average, and its splittings were typically a quarter off, and too large for tin(II)."}, "notes": ["The parameters are for atoms at rest. Velocities are for the γ ray of 23.87 keV. The splitting has the sign of eQVzz, for the excited level's tabulated quadrupole moment Q of −132 mb (Stone, IAEA, INDC(NDS)-0833, 2021).", "The isomer shift is against CaSnO₃ or SnO₂, from the density at the nucleus by a straight line that is fitted to the measured shifts of 27 sites. How well it ranks similar crystals hasn't been tested.", "Spin–orbit coupling is left out, which can move the gradients at and beside In and Sn. In our tests it moved some heavy elements' by next to nothing, and Bi's in Bi₂Se₃ by over half."], "values": {"sites": {"Sn": {"isomer_shift_mm_per_s": 1.81, "quadrupole_splitting_mm_per_s": -0.15, "Vzz_1e21_V_per_m2": 1.8, "asymmetry": 0, "Vzz_axis": "along c (towards a neighbouring Mg)"}}}, "structure": {"origin_choice": 2, "cell": {"a": 4.835, "c": 12.53}, "sites": [["Ba", "2c", 0.25, 0.25, 0.2438], ["Mg", "2a", 0.75, 0.25, 0], ["Mg", "2c", 0.25, 0.25, 0.6378], ["In", "2b", 0.75, 0.25, 0.5], ["Sn", "2c", 0.25, 0.25, 0.8657]], "relaxed_in": "r²SCAN", "starting_structure": "a calculated one from the Open Quantum Materials Database"}, "ground_state": {"method": "r²SCAN", "program": "dft", "energy_above_hull_meV_per_atom": 0, "magnetic_order": "none"}, "notes_on_the_results": {"notes": ["By Löwdin's projections, Sn's valence shell holds 1.55 s and 3.98 p electrons, of which the p orbital along the axis of Vzz holds 1.36 electrons, and the two across it 1.31 each on average. These counts move charge from anions to cations, so they compare only between sites with like neighbours, and to about 0.03 electron. In our tests an imbalance of under 0.2 electron followed the gradient poorly. In a few test crystals an s electron was worth about +3.6 mm/s of shift, and a p electron −0.4."]}, "run_times": {"this_property": ["r²SCAN single point with electric field gradients, 2 runs (10 atoms): 13 s (845 k-points) and 14 s (1,352 k-points) on 16 vCPUs (AMD EPYC).", "r²SCAN single point (10 atoms, 300 k-points): 21 s on 4 vCPUs (Intel Xeon).", "Together these used 8.6 vCPU-minutes."]}}